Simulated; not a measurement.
{"formula": "RhTaO4", "space_group": "I4_1md", "property": "piezoelectric response", "method": {"name": "r²SCAN, from the Berry phases and stresses of strained cells, the Born charges and the vibrations at Γ, at 0 K", "program": "dft", "known_error": "In our tests of r²SCAN on three crystals like wurtzite, d₃₃ was 2 to 20% from the measured one, and a soft crystal's coefficients, or those whose electrons' and atoms' parts largely cancel, can be much further off."}, "notes": ["The coefficients are the independent ones of one domain, in Voigt's notation, with x along a and y in the plane of a and b. e is for a held strain, and d for a free crystal. Both change sign in the inverted crystal.", "The values leave out spin–orbit coupling.", "The remaining notes are on the crystal's structure and ground state.", "In our tests on compounds of Rh, Ir, Pd, Pt or Au with oxygen or a halogen, the gap in r²SCAN was typically 30 to 50% narrower than HSE06's, which may itself be too wide."], "caution": "Some of these results are doubtful; see the notes after them.", "structure": {"cell": {"a": 6.681, "c": 6.031}, "sites": [["Rh", "4a", 0, 0, 0], ["Ta", "4a", 0, 0, 0.4871], ["O", "8b", 0, 0.1972, 0.7416], ["O", "8b", 0, 0.2016, 0.2599]], "relaxed_in": "r²SCAN", "starting_structure": "a calculated one from the Materials Project"}, "values": {"largest_longitudinal_e_C_per_m2": 0.73, "largest_longitudinal_d_pC_per_N": 2.3, "largest_shear_d_pC_per_N": 5.1, "size_of_hydrostatic_d_pC_per_N": 1.5, "largest_longitudinal_g_mV_m_per_N": 13.0, "largest_thickness_coupling_k2_percent": 0.8, "largest_shear_thickness_coupling_k2_percent": 1.0, "largest_clamped_film_e31f_C_per_m2": 0.79, "largest_harvesting_figure_GPa": 2.8, "e_C_per_m2": {"e15": -0.5, "e31": 0.22, "e33": 0.73}, "d_pC_per_N": {"d15": -5.1, "d31": -0.4, "d33": 2.3}, "elastic_constants_GPa": {"C11": 519, "C12": 32.1, "C13": 192, "C33": 387, "C44": 97.8, "C66": 32.5}}, "ground_state": {"method": "r²SCAN", "program": "dft", "energy_above_hull_meV_per_atom": 12, "magnetic_order": "none"}, "notes_on_the_results": {"notes": ["The longitudinal e is largest in size along c, at +0.73 C/m². Of that, +0.19 comes from the electrons with the atoms held, and +0.54 from the atoms' shifts, to which the vibration at 456 cm⁻¹ (84% O and 14% Rh, by kinetic energy) gives +0.62.", "A plate's most nearly longitudinal thickness vibration has a coupling k² of up to 0.8%, with the plate's normal along c. Along it, the static permittivity with the cell held is 19.7, and the stiffness against stretching is 387 GPa. A shear thickness vibration's k² is up to 1.0%, with the normal along any direction normal to c. Its motion is along (x, y, z) = (0.00, 0.00, 1.00) if the normal lies along x, with an e of 0.50 C/m² in size and a stiffness at zero field of 97.8 GPa. The static permittivity along that normal is 27.9.", "In a film that its substrate holds in the plane, the transverse coefficient e₃₁,f, which is the charge on its faces for a stretch in the plane, is up to 0.79 C/m² in size, with the film's normal along any direction 56° from c. With that normal, e₃₁,f is +0.79 C/m² for a stretch along (x, y, z) = (−0.56, 0.00, 0.83) if the normal lies between x and z, against +0.18 for one across that. Of the +0.79, −0.02 comes from the electrons with the atoms held, and +0.81 from the atoms' shifts, to which the vibration at 118 cm⁻¹ (44% Ta, 37% Rh and 20% O, by kinetic energy) gives +0.73. The harvesting figure e₃₁,f²/ε is up to 2.8 GPa, with the normal along (x, y, z) = (0.81, 0.00, 0.59), where e₃₁,f is 0.78 C/m² in size and the film's relative permittivity is 25.0.", "In size, the largest longitudinal d is 2.3 pC/N, along c. The largest voltage coefficient g of a plate with electrodes on its faces, which is d over the free crystal's permittivity, both along its normal, is 13.0 mV m/N, along c. The largest shear coefficient of any cut is 5.1 pC/N in size, with the field along any direction normal to c, and the shear in a plane that contains the field. The hydrostatic coefficient, which is the polarisation that an equal pressure on all sides gives, is 1.5 pC/N in size. For a field along the polar axis, in whichever sense gives the larger result, the least of the three principal strain coefficients is −0.4 pC/N. That is no further from zero than its error of 0.8 pC/N, so its sign isn't settled.", "The remaining notes are on the crystal's structure and ground state.", "The crystal lies 12 meV per atom above another structure of this formula, one from our own calculations in space group P-42_1m."]}, "run_times": {"this_property": ["r²SCAN DFPT Γ-point phonons, permittivity and Born charges with their ground state (12 atoms, 192 k-points, further k-points of its own for the field's response): 4.0 min on 4 vCPUs (Intel Xeon Platinum 8175M).", "r²SCAN single point with Berry-phase polarisation, 5 runs (12 atoms, 6×6×6 k-mesh): 12 to 19 s each on 4 vCPUs (AMD EPYC), summing to 78 s.", "Together these used 21 vCPU-minutes."]}}